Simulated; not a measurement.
{"formula": "K3Cu3As2", "space_group": "R-3m", "property": "electronic permittivity and Born charges", "method": {"name": "HSE06 perturbation theory, with the ions held, on the structure from r²SCAN", "program": "dft", "known_error": "In our tests of HSE06 on 19 crystals without moments, the electronic permittivity was typically 2% from the measured one, and at worst 35% too low."}, "notes": ["The indices and the reflectance, at normal incidence, hold well below the gap and above the vibrations, and the polarisability is by Clausius and Mossotti's relation. A single permittivity is a mean over directions, and the single index and the reflectance follow from the mean electronic permittivity. The principal indices are listed lowest first, and the birefringence is their spread.", "Tensors have x along a and y in the plane of a and b, and a Born tensor is that of the atom at its site's listed position, with a row for each direction of the field. An element's sites are numbered in the structure's order.", "The structure's stability wasn't tested in HSE06.", "The remaining notes are on the crystal's structure and ground state.", "The gap in r²SCAN is typically 20 to 30% too narrow, by our tests."], "caution": "Some of these results are doubtful; see the notes after them.", "structure": {"cell": {"a": 5.749, "c": 20.505}, "sites": [["K", "3a", 0, 0, 0], ["K", "6c", 0, 0, 0.4105], ["Cu", "9d", 0.5, 0, 0.5], ["As", "6c", 0, 0, 0.2469]], "relaxed_in": "r²SCAN", "starting_structure": "a calculated one from the Materials Project"}, "values": {"electronic_permittivity": 6.21, "refractive_index": 2.49, "principal_refractive_indices": [2.317, 2.575, 2.575], "birefringence": 0.258, "reflectance_below_the_gap": 0.183, "electronic_polarisability_Å3_per_formula_unit": 29.6, "electronic_permittivity_tensor": [[6.63, 0, 0], [0, 6.63, 0], [0, 0, 5.37]], "born_charges_e": [{"site": "K1", "mean": 1.34, "tensor": [[1.21, 0, 0], [0, 1.21, 0], [0, 0, 1.6]]}, {"site": "K2", "mean": 1.07, "tensor": [[1.04, 0, 0], [0, 1.04, 0], [0, 0, 1.13]]}, {"site": "Cu", "mean": 0.12, "tensor": [[-0.47, 0, 0], [0, 0.75, 1.03], [0, 0.48, 0.09]]}, {"site": "As", "mean": -1.92, "tensor": [[-1.86, 0, 0], [0, -1.86, 0], [0, 0, -2.06]]}]}, "ground_state": {"method": "r²SCAN", "program": "dft", "energy_above_hull_meV_per_atom": 0, "magnetic_order": "none"}, "notes_on_the_results": {"notes": ["Where the gap without exact exchange is narrow or closed, as it is here, HSE06's electronic permittivity can be far off."]}, "run_times": {"this_property": ["HSE06 single point (8 atoms, 50 k-points): 13 s on 16 vCPUs (AMD EPYC).", "HSE06 DFPT permittivity and Born charges with their ground state (8 atoms, 50 k-points, further k-points of its own for the field's response): 83 s on 16 vCPUs (AMD EPYC).", "Together these used 26 vCPU-minutes."]}}